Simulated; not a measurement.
{"material": "amorphous SiO₂/largely crystalline HfO₂ with an oxide layer of 75% Dy and 25% Ge", "family": "dipole layers between amorphous silica and largely crystalline hafnia", "design": {"dopant": "Ge", "codopant": "Dy", "share": 75}, "added_cations_1e14_per_cm2": {"Dy": 5.44, "Ge": 1.81}, "method": "Learned potentials made this structure. NEP89 quenched the two films, and PET-MAD relaxed them, and then, with every mass set to 25 u, melted the middle of the stack at 5000 K, held it at 3200 K for 4.5 ps, cooled it to 1400 K in 9 ps and then to 100 K, and relaxed it. r²SCAN in our DFT code at 500 eV (PAW, Γ point, dipole correction) then relaxed it for up to 12 steps, towards 0.12 eV/Å. Atoms tagged 0 stayed where the potentials put them, and those tagged 2 moved as one body. The undoped stacks' and crystalline oxides' values were calculated beforehand in our DFT code, with the same PAW files. A threshold shift is the vacuum step of a blank, which is the same stack with a layer of HfO₂, less this stack's. The learned potential is poor for open 4f shells, so it melted Y in place of Dy, and only the DFT relaxation tells the two apart. There Dy is trivalent, with its 4f electrons held in the core, so their levels are left out of the gap.", "check_against_measurements": "This method missed its check: for six elements, differences between mean shifts were 0.32 V off, where 0.25 was allowed and predicting no change gives 0.44. That supports a large change's direction, and not its size. The other quantities are unchecked. Measured with Dy alone, in other stacks: about −0.25 V from a 1 nm cap, of which an unknown share reached the interface (Van Elshocht et al., Journal of Vacuum Science and Technology B 27, 209, 2009). No measured shift was compared for Ge.", "limits": "There is no silicon channel, gate metal or fixed charge, and the layer was put at the interface by hand. The potentials have no explicit long-range electrostatics. PET-MAD's energies favour large dipoles more than r²SCAN's do, so it probably exaggerates differences between layers. The slab's free faces can set its gap. The melt's height is fixed by an assumed volume for each oxide, which the added thickness mostly repeats.", "note": "This is one small glass. Its step scatters from glass to glass by 0.6 to 1.2 V, depending on the layer, so only the mean of many is a prediction. A state's shares are as our DFT code divides it among the atoms, and another division would give other shares.", "caution": "Some of these results are doubtful; see the notes after them.", "zero_of_the_shifts": "The blank only adds HfO₂ to HfO₂, which should shift nothing, yet its vacuum step lies 0.26 ± 0.05 V from that of the stack with no layer, for an unknown cause. So the zero of these shifts is unsure by about that much, and those from the blank were mostly more negative than the measured ones.", "threshold_shift_of_all_cells_V": {"mean": -0.312, "standard_error": 0.073, "cells": 125, "mean_from_the_stack_with_no_layer": -0.043}, "r2SCAN": {"vacuum_step_hafnia_less_silica_eV": -1.484, "slab_gap_eV": 3.375, "highest_filled_state_shares": {"Si": 0.03, "O": 0.95, "Hf": 0.0, "Dy": 0.02, "Ge": 0.0}, "lowest_empty_state_shares": {"Si": 0.0, "O": 0.46, "Hf": 0.53, "Dy": 0.0, "Ge": 0.0}, "threshold_shift_V": -0.056, "largest_force_left_eV_per_angstrom": 0.096, "dopants": {"Dy": {"effective_coordination_number": 5.19, "oxygen_bond_angstrom": 2.254, "share_of_its_oxygens_on_Si": 0.43, "share_of_its_oxygens_on_Hf": 0.63}, "Ge": {"effective_coordination_number": 3.96, "oxygen_bond_angstrom": 1.757, "share_of_its_oxygens_on_Si": 0.25, "share_of_its_oxygens_on_Hf": 0.62}}, "Si_O_Si_bridges": 41, "oxygens_on_one_Si": 14, "O_O_bonds": 0}, "structure_from_the_learned_potentials": {"cell_angstrom": [10.5, 10.5, 29.0], "elements": "Si O Si O O O O Si Si Si O Si Si O O O O O Si O O O Si Si O O Si O O Si Si O Si O O O O O Si O O Si O O O O O Si Si O O O O Si Si O O O O O O Si Si O O O O Si O Si O O O Hf Hf O Hf Hf O Hf Hf O O O O O O O O O Hf Hf Hf O O O O O O O Hf Hf Hf Hf O O O O Hf O O O Hf O O Hf O O O O O Hf O O O O O Hf O O O O Hf O Hf Hf Hf Hf O O O O O Hf O O Dy O O O Dy Dy Ge Ge Dy Dy O O O Dy O O O O O", "tags": "111110010000110110011101010101100001001110000101001011000001110010111011222111211211211111222111121211121212111112122212112122121112111112111221111111111111111111111", "positions_angstrom": [[7.498, 6.913, 9.804], [5.028, 5.809, 14.947], [7.377, 4.998, 12.348], [3.386, 1.19, 11.866], [7.168, 0.269, 9.704], [4.228, 0.771, 5.976], [3.615, 0.023, 8.331], [10.252, 6.325, 10.093], [8.544, 1.323, 6.092], [1.654, 8.799, 6.596], [7.317, 7.693, 6.074], [6.32, 3.353, 6.128], [8.779, 3.521, 10.524], [7.45, 3.337, 9.646], [10.498, 6.438, 8.518], [7.194, 5.821, 10.942], [8.3, 3.643, 12.085], [3.289, 8.769, 6.427], [4.272, 9.977, 6.946], [6.504, 8.178, 9.952], [0.055, 9.062, 12.419], [9.145, 8.326, 14.675], [1.027, 1.058, 5.808], [5.918, 3.064, 9.226], [3.034, 5.487, 7.993], [5.191, 1.851, 10.012], [7.544, 6.204, 6.716], [9.004, 7.376, 10.228], [8.376, 9.32, 7.956], [4.926, 1.112, 11.417], [5.83, 1.542, 14.248], [3.107, 3.1, 7.102], [0.102, 6.146, 6.938], [7.594, 2.522, 5.544], [7.888, 10.376, 5.676], [9.57, 0.873, 12.584], [9.104, 5.886, 6.409], [1.35, 9.315, 8.138], [0.899, 2.555, 10.125], [9.605, 10.249, 10.09], [1.136, 6.586, 10.814], [2.081, 4.222, 7.638], [1.308, 1.248, 7.413], [0.946, 4.78, 6.63], [2.177, 1.953, 5.029], [9.773, 2.35, 10.042], [8.712, 1.345, 7.737], [6.707, 9.572, 10.721], [7.343, 9.203, 6.676], [6.665, 4.953, 6.136], [5.774, 1.746, 12.626], [1.139, 9.95, 5.549], [5.299, 10.034, 11.315], [4.68, 4.937, 11.353], [8.544, 0.18, 8.86], [5.803, 9.532, 7.068], [6.145, 2.661, 7.607], [0.892, 7.412, 6.288], [7.179, 6.339, 8.295], [3.388, 4.549, 12.261], [1.4, 3.57, 8.987], [9.339, 10.063, 11.72], [2.012, 0.276, 8.524], [4.918, 3.121, 5.291], [1.229, 2.897, 11.618], [10.025, 1.533, 5.447], [1.562, 1.012, 9.903], [0.08, 8.269, 13.95], [5.028, 4.316, 9.862], [3.613, 2.255, 5.802], [4.324, 6.537, 11.195], [7.85, 9.436, 11.875], [1.847, 9.677, 22.122], [8.853, 8.006, 23.252], [0.114, 5.569, 21.644], [0.118, 6.502, 19.688], [8.926, 2.677, 21.047], [10.485, 5.116, 17.972], [8.862, 4.58, 22.149], [10.388, 1.441, 18.214], [5.33, 7.893, 19.571], [7.103, 6.761, 23.38], [4.76, 4.64, 17.284], [7.125, 1.153, 20.89], [5.351, 1.614, 22.826], [9.162, 10.117, 18.657], [3.166, 10.334, 16.915], [7.104, 8.292, 16.078], [1.829, 0.861, 13.954], [5.886, 2.388, 18.923], [3.594, 0.278, 22.659], [7.095, 0.278, 22.67], [5.35, 8.014, 23.245], [3.655, 1.08, 20.772], [1.78, 1.6, 19.06], [5.213, 10.124, 18.697], [1.328, 9.251, 18.888], [3.605, 9.2, 23.962], [0.439, 3.69, 14.188], [8.853, 1.61, 22.842], [2.725, 9.911, 14.966], [2.05, 10.142, 11.812], [3.038, 10.466, 18.934], [3.614, 5.573, 21.642], [3.666, 6.25, 19.754], [1.852, 1.614, 22.824], [7.223, 0.176, 16.961], [1.842, 7.107, 21.445], [6.741, 4.288, 18.493], [3.598, 3.612, 20.615], [2.906, 8.926, 13.095], [7.203, 8.798, 19.649], [1.851, 2.609, 20.978], [5.364, 4.586, 22.139], [0.299, 3.263, 17.505], [0.092, 0.276, 22.669], [5.344, 7.106, 21.44], [3.603, 6.759, 23.383], [9.15, 7.715, 17.634], [0.099, 9.196, 23.97], [3.541, 8.777, 19.983], [7.047, 0.579, 18.905], [7.093, 9.199, 23.971], [0.999, 8.953, 15.074], [1.862, 4.584, 22.141], [0.104, 6.755, 23.389], [7.135, 3.723, 20.596], [7.118, 5.57, 21.642], [0.15, 3.776, 20.416], [4.925, 0.249, 14.711], [3.672, 7.976, 15.369], [5.352, 9.679, 22.11], [3.648, 6.336, 16.622], [8.656, 2.131, 19.006], [8.761, 9.432, 16.531], [9.104, 8.262, 19.498], [5.324, 2.672, 21.026], [1.849, 8.009, 23.251], [6.506, 5.979, 19.582], [1.887, 6.297, 17.678], [0.01, 1.252, 20.865], [8.856, 7.103, 21.444], [8.847, 9.673, 22.125], [2.035, 7.45, 19.425], [0.665, 6.746, 13.637], [9.63, 4.858, 10.301], [9.475, 1.942, 14.397], [7.363, 1.696, 14.662], [4.9, 2.837, 14.85], [10.116, 5.657, 16.023], [3.416, 6.755, 13.38], [2.46, 2.878, 13.28], [0.724, 5.312, 14.723], [5.478, 4.271, 15.668], [8.007, 6.424, 15.605], [5.371, 9.442, 16.517], [9.926, 0.724, 16.316], [4.828, 7.536, 17.678], [8.61, 4.926, 18.368], [2.832, 7.02, 9.597], [7.949, 5.754, 13.608], [7.106, 4.372, 16.332], [5.824, 4.564, 12.477], [2.599, 9.078, 10.384], [2.459, 5.356, 15.014]]}, "structure_after_r2SCAN": {"cell_angstrom": [10.5, 10.5, 29.0], "elements": "Si O Si O O O O Si Si Si O Si Si O O O O O Si O O O Si Si O O Si O O Si Si O Si O O O O O Si O O Si O O O O O Si Si O O O O Si Si O O O O O O Si Si O O O O Si O Si O O O Hf Hf O Hf Hf O Hf Hf O O O O O O O O O Hf Hf Hf O O O O O O O Hf Hf Hf Hf O O O O Hf O O O Hf O O Hf O O O O O Hf O O O O O Hf O O O O Hf O Hf Hf Hf Hf O O O O O Hf O O Dy O O O Dy Dy Ge Ge Dy Dy O O O Dy O O O O O", "tags": "111110010000110110011101010101100001001110000101001011000001110010111011222111211211211111222111121211121212111112122212112122121112111112111221111111111111111111111", "positions_angstrom": [[7.451, 6.94, 9.793], [4.623, 5.846, 14.72], [7.236, 5.017, 12.331], [3.23, 1.228, 11.788], [7.122, 0.286, 9.638], [4.228, 0.771, 5.976], [3.615, 0.023, 8.331], [10.211, 6.35, 10.096], [8.544, 1.323, 6.092], [1.654, 8.799, 6.596], [7.317, 7.693, 6.074], [6.32, 3.353, 6.128], [8.696, 3.558, 10.519], [7.36, 3.4, 9.655], [10.498, 6.438, 8.518], [7.116, 5.89, 10.958], [8.18, 3.659, 12.078], [3.289, 8.769, 6.427], [4.272, 9.977, 6.946], [6.426, 8.188, 9.863], [-0.184, 9.137, 12.382], [8.806, 8.358, 14.52], [1.027, 1.058, 5.808], [5.847, 3.093, 9.199], [3.034, 5.487, 7.993], [5.072, 1.871, 9.914], [7.544, 6.204, 6.716], [8.964, 7.404, 10.202], [8.376, 9.32, 7.956], [4.749, 1.119, 11.298], [5.475, 1.578, 14.112], [3.107, 3.1, 7.102], [0.102, 6.146, 6.938], [7.594, 2.522, 5.544], [7.888, 10.376, 5.676], [9.233, 0.945, 12.566], [9.104, 5.886, 6.409], [1.35, 9.315, 8.138], [0.796, 2.586, 10.069], [9.552, 10.291, 10.123], [1.107, 6.619, 10.82], [2.081, 4.222, 7.638], [1.308, 1.248, 7.413], [0.946, 4.78, 6.63], [2.177, 1.953, 5.029], [9.67, 2.4, 9.966], [8.712, 1.345, 7.737], [6.564, 9.6, 10.615], [7.343, 9.203, 6.676], [6.665, 4.953, 6.136], [5.633, 1.719, 12.497], [1.139, 9.95, 5.549], [5.129, 10.048, 11.143], [4.531, 4.938, 11.288], [8.544, 0.18, 8.86], [5.803, 9.532, 7.068], [6.145, 2.661, 7.607], [0.892, 7.412, 6.288], [7.179, 6.339, 8.295], [3.22, 4.51, 12.133], [1.358, 3.598, 8.967], [9.12, 10.118, 11.717], [2.012, 0.276, 8.524], [4.918, 3.121, 5.291], [1.054, 2.882, 11.58], [10.025, 1.533, 5.447], [1.464, 1.06, 9.84], [-0.232, 8.321, 13.867], [4.949, 4.344, 9.811], [3.613, 2.255, 5.802], [4.155, 6.54, 11.128], [7.655, 9.441, 11.812], [1.42, 9.733, 21.856], [8.426, 8.061, 22.986], [-0.313, 5.625, 21.378], [-0.301, 6.557, 19.449], [8.478, 2.736, 20.786], [10.11, 5.137, 17.79], [8.436, 4.635, 21.883], [9.955, 1.514, 17.983], [4.954, 7.966, 19.323], [6.677, 6.816, 23.114], [4.409, 4.644, 17.043], [6.728, 1.222, 20.636], [4.924, 1.669, 22.56], [8.723, 10.249, 18.45], [2.788, 10.353, 16.751], [6.745, 8.308, 15.878], [1.583, 0.87, 13.753], [5.453, 2.424, 18.682], [3.167, 0.334, 22.393], [6.668, 0.333, 22.404], [4.924, 8.07, 22.979], [3.231, 1.132, 20.515], [1.359, 1.661, 18.812], [4.816, 10.137, 18.499], [0.836, 9.313, 18.741], [3.179, 9.256, 23.696], [0.116, 3.734, 14.016], [8.427, 1.665, 22.576], [2.384, 9.916, 14.803], [1.817, 10.255, 11.712], [2.612, 10.511, 18.722], [3.187, 5.628, 21.376], [3.23, 6.274, 19.502], [1.426, 1.669, 22.558], [6.797, 0.198, 16.736], [1.415, 7.162, 21.179], [6.345, 4.315, 18.215], [3.168, 3.661, 20.359], [2.586, 8.942, 12.964], [6.838, 8.838, 19.417], [1.427, 2.672, 20.709], [4.937, 4.642, 21.873], [-0.127, 3.307, 17.226], [-0.334, 0.331, 22.403], [4.917, 7.162, 21.174], [3.176, 6.814, 23.117], [8.811, 7.839, 17.419], [-0.328, 9.251, 23.704], [3.118, 8.804, 19.716], [6.626, 0.626, 18.653], [6.666, 9.254, 23.705], [0.648, 9.004, 15.018], [1.436, 4.639, 21.875], [-0.323, 6.81, 23.123], [6.714, 3.785, 20.331], [6.692, 5.626, 21.376], [-0.279, 3.864, 20.092], [4.584, 0.279, 14.553], [3.291, 7.977, 15.203], [4.926, 9.734, 21.844], [3.273, 6.339, 16.412], [8.205, 2.272, 18.724], [8.374, 9.497, 16.286], [8.766, 8.385, 19.275], [4.899, 2.732, 20.763], [1.423, 8.065, 22.985], [6.103, 6.008, 19.327], [1.495, 6.318, 17.453], [-0.427, 1.335, 20.604], [8.43, 7.158, 21.178], [8.42, 9.729, 21.859], [1.616, 7.498, 19.167], [0.379, 6.819, 13.509], [9.575, 4.895, 10.344], [9.025, 2.143, 14.269], [6.947, 1.84, 14.654], [4.453, 2.866, 14.596], [9.829, 5.746, 15.862], [3.019, 6.764, 13.165], [2.22, 2.948, 13.281], [0.374, 5.352, 14.542], [5.092, 4.303, 15.388], [7.703, 6.417, 15.638], [5.004, 9.428, 16.309], [9.507, 0.808, 16.101], [4.481, 7.529, 17.458], [8.171, 5.124, 17.921], [2.747, 7.115, 9.515], [7.792, 5.714, 13.628], [6.709, 4.346, 16.052], [5.683, 4.569, 12.41], [2.477, 9.191, 10.309], [2.117, 5.319, 14.809]]}, "notes_on_the_results": {"known_limit": "Where our DFT code holds a lanthanide's 4f shell in the core, it uses pslibrary's PAW files with an added f projector. That projector was set by agreement with VASP, so a repeat in VASP isn't wholly independent. "}, "run_times": ["melt and quench of 2 cells with the learned potential PET-MAD, 64 runs (165 atoms): 2,456 to 5,057 s each on 4 vCPUs (AMD EPYC, Intel Xeon).", "r²SCAN relaxation in our DFT code, 128 runs (165 atoms): 150 to 1,393 s each on 16 vCPUs (AMD EPYC, Intel Xeon).", "HSE06 single point in our DFT code, 3 runs (165 atoms): 461 to 1,679 s each on 16 vCPUs (AMD EPYC, Intel Xeon)."]}